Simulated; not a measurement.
{"formula": "NiAl5", "space_group": "I4/mcm", "property": "orbital make-up of the electronic states", "method": {"name": "r²SCAN, with Löwdin's projections of the states", "program": "our DFT code", "known_error": "In our tests on 61 crystals, our DFT code and VASP agreed within 0.05 eV on a centre and 1 point on a share nine times in ten, but another choice of orbitals often changes a share by 10 to 60% of itself, and typically moves a centre by 0.1 eV, or by 0.3 for an early metal's d and 0.7 for a metal's p."}, "notes": ["Our DFT code projects the states on free atoms' orbitals, made orthogonal by Löwdin's method, and our own script averages over energy, so counts and shares are approximate.", "A shell's centre is the mean energy of the middle 80% of its filled states, over all its element's atoms, and its marks are the means around their 10% and 90% points. Its count includes its share of the bonds, so a formally empty shell has one too.", "Energies are from the Fermi level, and states are counted down to −12 eV, or −17 for Al 3p. A shell may have gaps between its marks, so its centre is a mean and needn't be a level. Weight in a distant band can pull a mark far out, and the centre too.", "Densities of states are of both spins, and are converged to about 5%, except beside narrow peaks and in dips. Those at the Fermi level are averaged over about 0.1 eV, so beside a steep edge they take in its tail.", "The rest of the states lies in shells that aren't named, such as most elements' outer s, or in no orbital, as between the atoms. Most metals' empty p shells aren't projected on, so their neighbours' counts and shares take in part of that weight."], "values": {"filled_shells": {"Ni 3d": {"electrons_per_atom": 8.9, "centre_eV": -2.97, "lower_mark_eV": -4.2, "upper_mark_eV": -1.7}, "Al 3p": {"electrons_per_atom": 2.2, "centre_eV": -4.19, "lower_mark_eV": -8.5, "upper_mark_eV": -1.0}}, "states_at_the_fermi_level_per_eV_per_atom": 0.23, "mean_states_per_eV_per_atom_in_ranges_from_the_fermi_level": {"−1.5 to 0 eV": 0.34, "−0.3 to 0 eV": 0.28, "0 to 0.3 eV": 0.21, "0 to 1.5 eV": 0.32}, "shares_at_the_fermi_level_percent": {"Al 3p": 52, "Ni 3d": 14, "the rest": 34}, "states_at_the_fermi_level_per_eV_per_atom_of_its_element": {"Ni 3d": 0.19, "Al 3p": 0.14}}, "structure": {"cell": {"a": 6.165, "c": 9.772}, "sites": [["Ni", "4a", 0, 0, 0.25], ["Al", "4c", 0, 0, 0], ["Al", "16l", 0.1544, 0.6544, 0.144]], "relaxed_in": "r²SCAN", "starting_structure": "a calculated one from the Alexandria database"}, "ground_state": {"method": "r²SCAN", "program": "our DFT code", "energy_above_hull_meV_per_atom": 26, "magnetic_order": "none"}, "notes_on_the_results": {"notes": ["Within 1.5 eV of the Fermi level the density of states, per eV and atom and averaged over about 0.1 eV, is highest (0.48) at the lower end of that range. Within 1.5 eV of the Fermi level it is lowest (0.21) at +0.15 eV."]}, "run_times": {"this_property": ["Our DFT code, r²SCAN single point with density of states (12 atoms, 7×7×7 k-mesh, 14×14×14 k-mesh for the density of states): 10 s on 16 vCPUs (AMD EPYC)."]}}